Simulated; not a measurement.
{"series": "Crystals in I4/mcm with 4 Ta and 2 X in the primitive cell: Hall coefficients", "what_changes": "the element X, and at times its site or the structure's type", "about": "These values are gathered from the members' own records, and the series may have further members that aren't given here. A pair of members is compared in the methods that have both. The methods disagree on it if two put it in opposite orders, each by more than any stated margin, and it's otherwise too close to tell if one is within that margin. Signs are counted likewise. A percentage is null where the mean size is within the margin. Agreement between methods doesn't show that they're right.", "quantities": [{"quantity": "the mean weak-field Hall coefficient at 295 K, for equal mean free paths, in 1e-10 m³/C", "methods_and_checks": ["Plane-wave PAW DFT, on perfect crystals at zero pressure, some of which may really be disordered, or stable only at another pressure or temperature. The main method is r²SCAN. Every method takes the main one's 0 K lattice. The transport is semiclassical, and the scattering isn't calculated: all states are assumed to have equal paths. The mean is a third of the Hall tensor's trace, and is negative for electrons. Our Hall coefficients missed their lab check, which was fixed beforehand for equal paths. In 15 nonmagnetic compounds at room temperature, two of them silicides and none an aluminide, the main method's differed from the measured ones by a median 59%, with one sign wrong, and 5 of 14 elements' signs were wrong too. For equal times the compounds' differed by 57%, with no sign wrong. With the phonons' own scattering they differed by 39%, with no sign wrong, in the 14 that gave a value. Most of the measurements are of films or were read off figures, and three doubtful ones were left out. Other studies of three of our worst misses, which we looked for only afterwards, differ from those used by up to tenfold and lie nearer to ours, so these figures may overstate our errors up to twofold."], "members": [{"member": "Ta2Be (I4/mcm)", "note": "In HSE06 the program warned of a possible lower state, with a gap or unpaired spins, though true metals can get that warning too. None was searched for.", "r²SCAN": 2.9, "PBEsol": 2.5, "LAK": 3.0, "HSE06": 3.58, "r²SCAN with spin–orbit coupling": 2.88}, {"member": "Ta2B (I4/mcm)", "note": "In HSE06 the program warned of a possible lower state, with a gap or unpaired spins, though true metals can get that warning too. None was searched for. Its lattice has imaginary harmonic phonons at 295 K in r²SCAN, of up to 19i meV. Whether the real crystal keeps this structure wasn't calculated. In r²SCAN its ρλ differs 2.3-fold between directions, so a polycrystal's Hall coefficient can lie far from this mean.", "r²SCAN": -0.823, "PBEsol": -1.11, "LAK": -0.376, "HSE06": -0.628, "r²SCAN with spin–orbit coupling": -1.08}, {"member": "Ta2Si (I4/mcm)", "note": "In HSE06 the program warned of a possible lower state, with a gap or unpaired spins, though true metals can get that warning too. None was searched for. In r²SCAN its bands' parts of the mean Hall coefficient for equal paths nearly cancel, so unequal scattering could change even its sign.", "r²SCAN": -2.64, "PBEsol": -3.62, "LAK": -0.907, "HSE06": -1.11, "r²SCAN with spin–orbit coupling": -7.35}, {"member": "Ta2Co (I4/mcm)", "note": "In HSE06 the program warned of a possible lower state, with a gap or unpaired spins, though true metals can get that warning too. None was searched for. In r²SCAN its bands' parts of the mean Hall coefficient for equal paths nearly cancel, so unequal scattering could change even its sign.", "r²SCAN": 0.424, "PBEsol": 0.584, "LAK": -0.092, "HSE06": 1.06, "r²SCAN with spin–orbit coupling": 0.914}], "agreement": {"margin": 0.05, "all methods": {"on_each_member's_sign": {"agree": 3, "disagree": 1}, "on_each_pair's_order": {"agree": 6, "disagree": 0}}, "PBEsol against r²SCAN": {"on_each_member's_sign": {"agree": 4, "disagree": 0}, "on_each_pair's_order": {"agree": 6, "disagree": 0}, "mean_difference": -0.377, "mean_absolute_difference_as_percent_of_the_mean_size": 26.9, "mean_absolute_difference_in_changes_between_members_as_percent_of_their_mean_size": 19.8}, "LAK against r²SCAN": {"on_each_member's_sign": {"agree": 3, "disagree": 1}, "on_each_pair's_order": {"agree": 6, "disagree": 0}, "mean_difference": 0.441, "mean_absolute_difference_as_percent_of_the_mean_size": 41.2, "mean_absolute_difference_in_changes_between_members_as_percent_of_their_mean_size": 39.7}, "HSE06 against r²SCAN": {"on_each_member's_sign": {"agree": 4, "disagree": 0}, "on_each_pair's_order": {"agree": 6, "disagree": 0}, "mean_difference": 0.76, "mean_absolute_difference_as_percent_of_the_mean_size": 44.8, "mean_absolute_difference_in_changes_between_members_as_percent_of_their_mean_size": 22.7}, "r²SCAN with spin–orbit coupling against r²SCAN": {"on_each_member's_sign": {"agree": 4, "disagree": 0}, "on_each_pair's_order": {"agree": 6, "disagree": 0}, "mean_difference": -1.12, "mean_absolute_difference_as_percent_of_the_mean_size": 80.7, "mean_absolute_difference_in_changes_between_members_as_percent_of_their_mean_size": 88.6}}}, {"quantity": "the mean weak-field Hall coefficient at 295 K, for equal relaxation times, in 1e-10 m³/C", "methods_and_checks": ["Plane-wave PAW DFT, on perfect crystals at zero pressure, some of which may really be disordered, or stable only at another pressure or temperature. The main method is r²SCAN. Every method takes the main one's 0 K lattice. The transport is semiclassical, and the scattering isn't calculated: all states are assumed to have equal times. The mean is a third of the Hall tensor's trace, and is negative for electrons. Our Hall coefficients missed their lab check, which was fixed beforehand for equal paths. In 15 nonmagnetic compounds at room temperature, two of them silicides and none an aluminide, the main method's differed from the measured ones by a median 59%, with one sign wrong, and 5 of 14 elements' signs were wrong too. For equal times the compounds' differed by 57%, with no sign wrong. With the phonons' own scattering they differed by 39%, with no sign wrong, in the 14 that gave a value. Most of the measurements are of films or were read off figures, and three doubtful ones were left out. Other studies of three of our worst misses, which we looked for only afterwards, differ from those used by up to tenfold and lie nearer to ours, so these figures may overstate our errors up to twofold."], "members": [{"member": "Ta2Be (I4/mcm)", "note": "In HSE06 the program warned of a possible lower state, with a gap or unpaired spins, though true metals can get that warning too. None was searched for.", "r²SCAN": 2.53, "PBEsol": 2.14, "LAK": 2.72, "HSE06": 2.76, "r²SCAN with spin–orbit coupling": 2.21}, {"member": "Ta2B (I4/mcm)", "note": "In HSE06 the program warned of a possible lower state, with a gap or unpaired spins, though true metals can get that warning too. None was searched for. Its lattice has imaginary harmonic phonons at 295 K in r²SCAN, of up to 19i meV. Whether the real crystal keeps this structure wasn't calculated. In r²SCAN its ρλ differs 2.3-fold between directions, so a polycrystal's Hall coefficient can lie far from this mean.", "r²SCAN": -0.5, "PBEsol": -0.745, "LAK": -0.092, "HSE06": -0.36, "r²SCAN with spin–orbit coupling": 0.536}, {"member": "Ta2Si (I4/mcm)", "note": "In HSE06 the program warned of a possible lower state, with a gap or unpaired spins, though true metals can get that warning too. None was searched for. In r²SCAN its bands' parts of the mean Hall coefficient for equal paths nearly cancel, so unequal scattering could change even its sign.", "r²SCAN": -5.31, "PBEsol": -5.97, "LAK": -3.94, "HSE06": -4.38, "r²SCAN with spin–orbit coupling": -10.0}, {"member": "Ta2Co (I4/mcm)", "note": "In HSE06 the program warned of a possible lower state, with a gap or unpaired spins, though true metals can get that warning too. None was searched for. In r²SCAN its bands' parts of the mean Hall coefficient for equal paths nearly cancel, so unequal scattering could change even its sign.", "r²SCAN": 1.2, "PBEsol": 1.59, "LAK": 0.752, "HSE06": 1.81, "r²SCAN with spin–orbit coupling": 1.97}], "agreement": {"margin": 0.05, "all methods": {"on_each_member's_sign": {"agree": 3, "disagree": 1}, "on_each_pair's_order": {"agree": 6, "disagree": 0}}, "PBEsol against r²SCAN": {"on_each_member's_sign": {"agree": 4, "disagree": 0}, "on_each_pair's_order": {"agree": 6, "disagree": 0}, "mean_difference": -0.226, "mean_absolute_difference_as_percent_of_the_mean_size": 17.7, "mean_absolute_difference_in_changes_between_members_as_percent_of_their_mean_size": 13.1}, "LAK against r²SCAN": {"on_each_member's_sign": {"agree": 4, "disagree": 0}, "on_each_pair's_order": {"agree": 6, "disagree": 0}, "mean_difference": 0.38, "mean_absolute_difference_as_percent_of_the_mean_size": 25.3, "mean_absolute_difference_in_changes_between_members_as_percent_of_their_mean_size": 22.5}, "HSE06 against r²SCAN": {"on_each_member's_sign": {"agree": 4, "disagree": 0}, "on_each_pair's_order": {"agree": 6, "disagree": 0}, "mean_difference": 0.477, "mean_absolute_difference_as_percent_of_the_mean_size": 20.0, "mean_absolute_difference_in_changes_between_members_as_percent_of_their_mean_size": 10.9}, "r²SCAN with spin–orbit coupling against r²SCAN": {"on_each_member's_sign": {"agree": 3, "disagree": 1}, "on_each_pair's_order": {"agree": 6, "disagree": 0}, "mean_difference": -0.801, "mean_absolute_difference_as_percent_of_the_mean_size": 71.4, "mean_absolute_difference_in_changes_between_members_as_percent_of_their_mean_size": 72.4}}}, {"quantity": "the transverse magnetoresistance at 295 K, in 10 T and for a path of 10 nm, in %", "methods_and_checks": ["Plane-wave PAW DFT, on perfect crystals at zero pressure, some of which may really be disordered, or stable only at another pressure or temperature. The main method is r²SCAN. Every method takes the main one's 0 K lattice. The transport is semiclassical, and the scattering isn't calculated: all states are assumed to have equal paths. It's a mean over three axes at right angles, and has no lab check."], "members": [{"member": "Ta2Be (I4/mcm)", "note": "In HSE06 the program warned of a possible lower state, with a gap or unpaired spins, though true metals can get that warning too. None was searched for.", "r²SCAN": 1.8, "PBEsol": 1.9, "LAK": 2.5, "HSE06": 2.0, "r²SCAN with spin–orbit coupling": 1.7}, {"member": "Ta2B (I4/mcm)", "note": "In HSE06 the program warned of a possible lower state, with a gap or unpaired spins, though true metals can get that warning too. None was searched for. Its lattice has imaginary harmonic phonons at 295 K in r²SCAN, of up to 19i meV. Whether the real crystal keeps this structure wasn't calculated.", "r²SCAN": 1.1, "PBEsol": 1.1, "LAK": 1.2, "HSE06": 1.1, "r²SCAN with spin–orbit coupling": 0.85}, {"member": "Ta2Si (I4/mcm)", "note": "In HSE06 the program warned of a possible lower state, with a gap or unpaired spins, though true metals can get that warning too. None was searched for.", "r²SCAN": 2.5, "PBEsol": 3.0, "LAK": 2.3, "HSE06": 2.2, "r²SCAN with spin–orbit coupling": 1.4}, {"member": "Ta2Co (I4/mcm)", "note": "In HSE06 the program warned of a possible lower state, with a gap or unpaired spins, though true metals can get that warning too. None was searched for.", "r²SCAN": 1.9, "PBEsol": 1.9, "LAK": 2.2, "HSE06": 2.3, "r²SCAN with spin–orbit coupling": 1.6}], "agreement": {"margin": 0.01, "all methods": {"on_each_member's_sign": {"agree": 4, "disagree": 0}, "on_each_pair's_order": {"agree": 3, "disagree": 3}}, "PBEsol against r²SCAN": {"on_each_member's_sign": {"agree": 4, "disagree": 0}, "on_each_pair's_order": {"agree": 5, "disagree": 0, "too_close_to_tell": 1}, "mean_difference": 0.15, "mean_absolute_difference_as_percent_of_the_mean_size": 8.2, "mean_absolute_difference_in_changes_between_members_as_percent_of_their_mean_size": 37.2}, "LAK against r²SCAN": {"on_each_member's_sign": {"agree": 4, "disagree": 0}, "on_each_pair's_order": {"agree": 4, "disagree": 2}, "mean_difference": 0.225, "mean_absolute_difference_as_percent_of_the_mean_size": 17.8, "mean_absolute_difference_in_changes_between_members_as_percent_of_their_mean_size": 67.4}, "HSE06 against r²SCAN": {"on_each_member's_sign": {"agree": 4, "disagree": 0}, "on_each_pair's_order": {"agree": 5, "disagree": 1}, "mean_difference": 0.075, "mean_absolute_difference_as_percent_of_the_mean_size": 12.3, "mean_absolute_difference_in_changes_between_members_as_percent_of_their_mean_size": 53.5}, "r²SCAN with spin–orbit coupling against r²SCAN": {"on_each_member's_sign": {"agree": 4, "disagree": 0}, "on_each_pair's_order": {"agree": 3, "disagree": 3}, "mean_difference": -0.438, "mean_absolute_difference_as_percent_of_the_mean_size": 24.0, "mean_absolute_difference_in_changes_between_members_as_percent_of_their_mean_size": 70.9}}}, {"quantity": "the mean weak-field Hall coefficient at 295 K, for the phonons' own scattering, in 1e-10 m³/C", "methods_and_checks": ["Plane-wave PAW DFT, on perfect crystals at zero pressure, some of which may really be disordered, or stable only at another pressure or temperature. The main method is r²SCAN. The linearised Boltzmann equation was solved at 295 K, at each functional's own 0 K lattice and without spin–orbit coupling, with harmonic phonons and their couplings from density-functional perturbation theory. It leaves out thermal expansion, anharmonicity, defects and all other scattering. The mean is a third of the Hall tensor's trace, and is negative for electrons. Our Hall coefficients missed their lab check, which was fixed beforehand for equal paths. In 15 nonmagnetic compounds at room temperature, two of them silicides and none an aluminide, the main method's differed from the measured ones by a median 59%, with one sign wrong, and 5 of 14 elements' signs were wrong too. For equal times the compounds' differed by 57%, with no sign wrong. With the phonons' own scattering they differed by 39%, with no sign wrong, in the 14 that gave a value. Most of the measurements are of films or were read off figures, and three doubtful ones were left out. Other studies of three of our worst misses, which we looked for only afterwards, differ from those used by up to tenfold and lie nearer to ours, so these figures may overstate our errors up to twofold."], "members": [{"member": "Ta2B (I4/mcm)", "note": "In HSE06 the program warned of a possible lower state, with a gap or unpaired spins, though true metals can get that warning too. None was searched for. Its lattice has imaginary harmonic phonons at 295 K in r²SCAN, of up to 19i meV. Whether the real crystal keeps this structure wasn't calculated. In r²SCAN its ρλ differs 2.3-fold between directions, so a polycrystal's Hall coefficient can lie far from this mean. There's no value in r²SCAN."}, {"member": "Ta2Si (I4/mcm)", "note": "In HSE06 the program warned of a possible lower state, with a gap or unpaired spins, though true metals can get that warning too. None was searched for.", "r²SCAN": -5.59}, {"member": "Ta2Co (I4/mcm)", "note": "In HSE06 the program warned of a possible lower state, with a gap or unpaired spins, though true metals can get that warning too. None was searched for.", "r²SCAN": 1.23}]}]}